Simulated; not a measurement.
{"formula": "SrCoSi", "space_group": "P4/nmm", "property": "surface energy and work function", "of": {"face": "(0 0 1)", "termination": "Sr, with Si at 1.58 Å beneath it as cut"}, "method": {"name": "r²SCAN+rVV10 on a slab", "program": "dft", "known_error": "In our r²SCAN tests, work functions were 0.2 eV too low on average and up to 0.7 (37 faces of 16 crystals), and five elements' mean surface energies within 21% of measurement; compounds' are untested."}, "notes": ["The surface stress is rough: in our test on one face of a metal, it went from 0.8 to 1.9 N/m with the mesh and the thickness.", "Layers, chains or molecules can stay where the learned potential left them, with forces under the limit, so the outer atoms' moves are unsure.", "The cut breaks no bond between nearest neighbours.", "The slab is bare and stoichiometric. A learned potential (PET-OMat) chose its cut and starting positions, from which r²SCAN+rVV10 relaxed it. A reconstruction may have been missed, and no other thickness was tried."], "values": {"surface_energy_J_per_m2": 0.44, "cleavage_energy_meV_per_A2": 55.5, "work_function_eV": 2.78, "tensile_surface_stress_averaged_over_directions_N_per_m": 0.0, "outer_atoms_move_out_from_slab_middle_A": {"Sr": -0.07}}, "structure": {"origin_choice": 2, "cell": {"a": 3.88, "c": 8.962}, "sites": [["Sr", "2c", 0.25, 0.25, 0.3017], ["Co", "2a", 0.75, 0.25, 0], ["Si", "2c", 0.25, 0.25, 0.8749]], "relaxed_in": "r²SCAN+rVV10", "starting_structure": "a calculated one, made by putting other elements into a structure from the Materials Project or the Crystallography Open Database and relaxing it with the learned potential PET-OMat", "slab": {"atoms": 12, "thickness_A": 17.9, "surface_cell": {"a": 3.88, "b": 3.88, "gamma": 90.0}}}, "ground_state": {"method": "r²SCAN+rVV10", "program": "dft", "energy_above_hull_meV_per_atom": 0, "magnetic_order": "none"}, "run_times": {"this_property": ["The learned potential PET-OMat, first guess at the structure, which DFT may not use (6 atoms): 8 s on 4 vCPUs (AMD EPYC).", "The learned potential PET-OMat, screening and relaxations of candidate slabs (at most 112 atoms, 12 faces): 2.0 min on 16 vCPUs (AMD EPYC).", "r²SCAN+rVV10 relaxation in a fixed cell (12 atoms, 100 k-points, cell with vacuum, 4 steps): 6 s on 16 vCPUs (AMD EPYC).", "r²SCAN+rVV10 single point (12 atoms, 196 k-points, cell with vacuum): 12 s on 16 vCPUs (Intel Xeon).", "r²SCAN+rVV10 single point (6 atoms, 1,568 k-points): 40 s on 4 vCPUs (Intel Xeon).", "Together these used 40 vCPU-minutes."]}}